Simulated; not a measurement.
{"formula": "ZnNi3B4O10", "space_group": "P1", "property": "refractive index and optical absorption", "method": {"name": "r²SCAN+U by independent particles, moved to HSE06's gap, without excitons, local fields, phonons or spin–orbit coupling", "program": "dft", "known_error": "We have no test on magnets, and in our tests on 54 other crystals with direct gaps over 1.2 eV, it missed the refractive index measured below the gap by 3% on average."}, "notes": ["In a magnet one shift for all transitions is crude, and those within an ion's own shell, which colour many such crystals, are missing.", "The onsets share the error of HSE06's gap. In our tests on 44 magnetic insulators of 3d metals, HSE06 missed the measured gap, mostly an edge of absorption, by 0.7 eV on average, and was usually too wide.", "The remaining notes are on the crystal's structure and ground state.", "In our tests on oxides of divalent Mn or Ni, the gap in r²SCAN with a U was mostly too narrow, by up to 1.8 eV.", "r²SCAN+U can choose the wrong magnetic order, or give one to a crystal that really has none."], "values": {"refractive_index_at_long_wavelengths": 1.78, "electronic_permittivity": 3.16, "refractive_index_at_589_nm": 1.8, "refractive_index_at_589_nm_by_polarisation": {"at 32° from a": 1.75, "at 41° from b": 1.81, "at 48° from c": 1.84}, "birefringence_at_long_wavelengths": 0.088, "birefringence_at_589_nm": 0.094, "abbe_number": 53, "onset_of_direct_absorption_at_1_per_μm_eV": 5.39, "onset_above_band_gap_eV": 0.07, "onset_of_direct_absorption_at_10_per_μm_eV": 5.86, "direct_absorption_at_589_nm_per_μm": 0, "efficiency_of_an_ideal_solar_cell_0.5_μm_thick_by_direct_absorption_percent": 0.0}, "structure": {"cell": {"a": 3.104, "b": 6.178, "c": 9.135, "alpha": 104.26, "beta": 90.3, "gamma": 91.89}, "sites": [["Zn", "1a", -0.0001, 0.0019, 0.0042], ["Ni", "1a", 0.4613, 0.4207, 0.7079], ["Ni", "1a", 0.4926, 0.8372, 0.2565], ["Ni", "1a", 0.9731, 0.5947, 0.463], ["B", "1a", 0.0375, 0.5332, 0.0013], ["B", "1a", 0.0661, 0.0933, 0.5276], ["B", "1a", 0.3982, 0.3371, 0.1936], ["B", "1a", 0.4319, 0.8964, 0.7175], ["O", "1a", 0.1785, 0.3574, 0.0609], ["O", "1a", 0.2888, 0.0722, 0.6592], ["O", "1a", 0.4732, 0.5239, 0.3087], ["O", "1a", 0.478, 0.6918, 0.62], ["O", "1a", 0.5034, 0.9413, 0.8668], ["O", "1a", 0.5103, 0.1258, 0.186], ["O", "1a", 0.9589, 0.3081, 0.5393], ["O", "1a", 0.9648, 0.4923, 0.852], ["O", "1a", 0.9923, 0.7384, 0.1008], ["O", "1a", 0.9886, 0.9094, 0.4124]], "relaxed_in": "r²SCAN+U (U = 2.4 eV on Ni)", "starting_structure": "a calculated one from the Materials Project"}, "ground_state": {"method": "r²SCAN+U", "program": "dft", "energy_above_hull_meV_per_atom": 19, "magnetic_order": "antiferromagnetic"}, "notes_on_the_results": {"notes": ["Every transition is moved up by 1.23 eV, which makes the least direct gap 5.34 eV, as in HSE06. The band gap in HSE06 is 5.31 eV, and without phonons nothing is absorbed between the two.", "The transition across r²SCAN+U's least direct gap is forbidden or nearly so: its Kane energy 2|p|²/m is under 0.01 eV. No transition at that point up to 3.0 eV higher has a mean Kane energy of 1 eV.", "Some polarisation reaches 1 per μm at 5.34 eV, and at 5.47 eV all of them do, a spread of 0.13 eV. The first polarisation lies nearly perpendicular to the ac plane and the last at 17° from a, 88° apart.", "Up to 12 eV, the mean ε₂, smoothed by 0.1 eV, has peaks of 1.2 at 6.3 eV and 3.0 at 10.7 eV."]}, "run_times": {"this_property": ["HSE06 single point with band energies (36 atoms, 20 k-points, bands at 7 k-points, spin-polarised): 2.6 min on 16 vCPUs (AMD EPYC).", "r²SCAN+U single point with independent-particle optics (36 atoms, 120 k-points, 115 empty bands, k·p interpolation between the k-points, spin-polarised): 21 min on 16 vCPUs (AMD EPYC).", "r²SCAN+U single point with independent-particle optics (36 atoms, 120 k-points, 1 k-point for the optics, 84 empty bands, spin-polarised): 28 s on one H100 GPU.", "Together these used 6.3 vCPU-hours and 28 s of an H100."]}}